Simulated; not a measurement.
{"formula": "Y3MoO7", "space_group": "C222_1", "property": "vacancy", "of": {"defect": "Y vacancy", "charge": 0}, "method": {"name": "r²SCAN+U (U = 2.7 eV on Mo) supercell, relaxed in a fixed cell", "program": "dft", "known_error": ""}, "notes": ["Only the neutral defect was calculated, though in a crystal with a gap a charged one may cost less.", "An element's sites are numbered in the order in which the structure lists them.", "The remaining notes are on the crystal's structure and ground state.", "The gap in r²SCAN+U may be too narrow, but a U on Mo or W can also open a gap in a crystal that is really a metal.", "r²SCAN+U can choose the wrong magnetic order, or give one to a crystal that really has none.", "A U can give moments to a compound with one d electron that really has none, as it does the metal SrVO₃, and VO₂, whose ions really pair."], "caution": "Some of these results are doubtful; see the notes after them.", "structure": {"cell": {"a": 7.446, "b": 10.436, "c": 7.406}, "sites": [["Y", "4a", 0.0251, 0, 0], ["Y", "8c", 0.2321, 0.2675, 0.7545], ["Mo", "4a", 0.5017, 0, 0], ["O", "4b", 0, 0.1306, 0.25], ["O", "4b", 0, 0.5727, 0.25], ["O", "4b", 0, 0.8631, 0.25], ["O", "8c", 0.1872, 0.375, 0.0354], ["O", "8c", 0.2026, 0.3782, 0.4736]], "relaxed_in": "r²SCAN+U (U = 2.7 eV on Mo)", "starting_structure": "a calculated one from the Alexandria database"}, "values": {"formation_energy_with_its_atom_put_in_its_element_eV": null, "element_as": null, "change_of_net_moment_muB": null}, "ground_state": {"method": "r²SCAN+U", "program": "dft", "energy_above_hull_meV_per_atom": 0, "magnetic_order": "ferromagnetic", "kind_of_order_is_decided_in_this_method": false}, "notes_on_the_results": {"notes": ["Those differ slightly, which adds to the error of any difference between the runs, and can by itself fail a check.", "Another defect let the crystal relax to a form that is 6 meV per atom lower, so the crystal is unstable at 0 K.", "Its energy isn't settled. It changes how the orbitals are filled over 5.1 Å away, so the supercell has left the crystal's state. In a supercell of 88 atoms that repeats every 10.5 Å, the calculation gave 9.17 eV for the vacancy on Y2, against hcp Y (space group P6_3/mmc, ferromagnetic in r²SCAN, unlike the real metal; the moments lower that metal by about 40 meV per Y atom). The vacancy is set against the supercell relaxed without it, which lies 0.07 eV under the undistorted crystal. The cell's net moment changed by −3.00 μB. A lone vacancy's energy in this crystal may be very different, so nothing here counts as a value. A learned potential (PET-OMat) finds the crystal itself ready to distort, as DFT does, so DFT started from the undistorted crystal. There was no general search for other minima, and one may be lower. Four further starting structures for DFT, on one of the sites, had a new bond between two of the vacancy's anions, or one anion moved into the empty site. Those gave no clearly lower form.", "The remaining notes are on the crystal's structure and ground state.", "The magnetic order is undecided, since the lowest states are too close to rank with confidence.", "The gap depends on the order: in r²SCAN+U and on the same k-points, another state, with opposed spins and no net moment, has a gap that is 0.17 eV wider."]}, "run_times": {"this_property": ["The learned potential PET-OMat, relaxations of a supercell with a vacancy (87 atoms, 2 defect positions): 58 s on 16 vCPUs (Intel Xeon).", "r²SCAN+U relaxation in a fixed cell, 21 runs (9 k-points, spin-polarised): from 3.2 min (87 atoms, 12 steps) to 16 min (87 atoms, 28 steps) on 16 vCPUs (AMD EPYC), summing to 3.1 h.", "r²SCAN+U single point, 2 runs (22 atoms, spin-polarised): 22 s (36 k-points) and 31 s (64 k-points) on 4 vCPUs (AMD EPYC).", "r²SCAN+U single point, 9 runs (16 k-points, spin-polarised): from 77 s (87 atoms) to 2.9 min (88 atoms) on 16 vCPUs (AMD EPYC), summing to 17 min.", "r²SCAN+U relaxation in a fixed cell (87 atoms, 9 k-points, spin-polarised, 24 steps): 77 min on 16 vCPUs (AMD EPYC).", "Together these used 76 vCPU-hours.", "Its runs, timed or not, include those on the perfect crystal, but not any shared ones behind its element's energy."]}}